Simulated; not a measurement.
{"formula": "Sr2Nb2O7", "space_group": "Cmc2_1", "property": "a calculation that gave no result", "of": {"calculation": "a search for hops in a learned potential", "settings": {"ion": "Sr", "by": "interstitial"}}, "method": {"name": "a search for hops in a learned potential, for the crystal as relaxed in r²SCAN", "program": "UPET 0.3.1, and the DFT code"}, "notes": ["The remaining notes are on the crystal's structure and ground state.", "In a wide-gap oxide of Ti, V, Nb, Ta, Mo or W, the gap in r²SCAN is typically 0 to 15% below the measured edge of absorption, by our tests."], "caution": "Some of these results are doubtful; see the notes after them.", "structure": {"cell": {"a": 3.961, "b": 26.878, "c": 5.736}, "sites": [["Sr", "4a", 0, 0.0515, 0], ["Sr", "4a", 0, 0.2078, 0.4339], ["Nb", "4a", 0, 0.3383, 0.4677], ["Nb", "4a", 0, 0.4418, 0.9989], ["O", "4a", 0, 0.0486, 0.5266], ["O", "4a", 0, 0.1508, 0.0029], ["O", "4a", 0, 0.2855, 0.6798], ["O", "4a", 0, 0.3001, 0.2057], ["O", "4a", 0, 0.3895, 0.7949], ["O", "4a", 0, 0.4073, 0.3028], ["O", "4a", 0, 0.4923, 0.7522]], "relaxed_in": "r²SCAN", "starting_structure": "a measured one from the Crystallography Open Database"}, "ground_state": {"method": "r²SCAN", "program": "dft", "energy_above_hull_meV_per_atom": 0, "magnetic_order": "none"}, "notes_on_the_results": {"notes": ["No barrier is given for interstitial Sr, since the search in the learned potential failed to reach the saddle of a hop that may decide the barrier, and a second search, in PET-OMat, gave no sound path either. So DFT had no sound path to calculate. The search ran in the learned potential PET-MAD, in a supercell of 88 atoms that repeats every 9.8 Å, with the crystal's lattice held. The interstitial and its saddles were then relaxed again in a cell of 264 atoms (15.8 Å), whose energies are given. The potential has no notion of charge. In PET-MAD the perfect supercell is slightly unstable: relaxed from small random shifts, its atoms end up to 0.28 Å from their sites, and its energy falls by 1.3 meV per atom, or 0.11 eV in all. The hops are those of the distorted supercell, with one of each kind standing for the rest. The interstitial can rest in several forms. Form A is at (0.00, 0.13, 0.54), with 8 O at 2.40 to 2.73 Å, 1 more O at 2.93 Å and 4 Nb at 3.05 to 3.31 Å. Form B, which is 0.08 eV higher, is a pair of Sr atoms 3.54 Å apart that share one Sr2 site. Energies are counted from the interstitial's lowest form. The interstitial's lowest hops are one from form A to form B, in which 3 atoms move together, by 2.48, 2.05 and 1.49 Å, with its saddle at 0.76 eV; one from form B to form B, in which 3 atoms move together, by 3.52, 1.49 and 1.49 Å, at 1.01 eV; one from form B to form B, in which 3 atoms move together, by 3.45, 1.49 and 1.49 Å, at 1.11 eV; one from form B to form B, in which 3 atoms move together, by 3.59, 1.49 and 1.49 Å, at 1.13 eV; another from form B to form B, in which 3 atoms move together, by 3.52, 1.49 and 1.49 Å, at 1.13 eV in the smaller cell. A saddle that is given only for the smaller cell couldn't be followed into the larger. Of 27 candidate hops, 6 were followed to a saddle. As the potential relaxes them, without DFT, the hops that it followed to a saddle cross the crystal in the ac plane at 1.01 eV, which is at best an upper limit. That figure doesn't count as a value. Halfway along, and roughly relaxed by the potential in the smaller cell, 2 hops whose saddles weren't reached lie at 0.16 eV and 0.19 eV. The search broke down there, so that is no result. The search was then repeated with PET-OMat as the potential. As the potential relaxes them, without DFT, the hops that it followed to a saddle cross the crystal in the ac plane at 1.13 eV, which is at best an upper limit. That figure doesn't count as a value. Halfway along, and roughly relaxed by the potential in the smaller cell, one hop whose saddle wasn't reached lies at 0.82 eV. The search broke down there, so that is no result. Every barrier, place, length and energy here, but the perfect crystal's, comes from structures that the learned potential relaxed and DFT didn't. Fixed settings of the search for hops, unless a run says otherwise: BFGS relaxes the defect's forms to 0.015 eV/Å or for 150 steps, whichever comes first. A band starts with 5 to 9 images between its ends, and has springs of 1 eV/Å² and the improved tangent. FIRE moves it to 0.3 eV/Å or for 25 steps, and then, with its top image climbing and looser limits for the others, to 0.04 eV/Å or for 80 steps. A band that passes a resting place is split there. A top image that hasn't settled is then moved on its own, by BFGS. A hop is given up if its ends relax to other places, if over 0.12 eV/Å is left on its top image, or if an atom jumps over 2.2 Å between images. In a larger cell BFGS relaxes each form and saddle to 0.01 eV/Å or for 110 steps, with a saddle kept from moving along its band. Any band still running 120 minutes into the search is stopped, and so is any relaxation at 180 minutes. Within one search, any second potential only recalculates the energies, with no atom moved, and its figures aren't given here.", "In hindsight, the atoms don't move in step in the hop whose moves are 3.59, 1.49 and 1.49 Å, though they're said to move together. At the top of its path, at least one of them has under a third of the fastest one's pace, for the length of its move."]}, "run_times": {"this_calculation": ["The learned potential PET-MAD, relaxations and nudged elastic bands for an interstitial's hops (89 atoms, at least 6 paths, minima and saddles relaxed again with 265 atoms): 46 min on 16 vCPUs (Intel Xeon).", "The learned potential PET-OMat, relaxations and nudged elastic bands for an interstitial's hops (89 atoms, at least 4 paths, minima and saddles relaxed again with 265 atoms): 18 min on 16 vCPUs (AMD EPYC).", "Together these used 17 vCPU-hours."]}}